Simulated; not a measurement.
{"formula": "AgAlSeS", "space_group": "Cc", "property": "point defect", "of": {"defect": "Si on Al's site"}, "method": {"name": "HSE06 supercell at one k-point, with the atoms held where r²SCAN left them after a search in PBEsol, and corrected for its size", "program": "VASP 6.6.1, with our DFT code for the band gap and the permittivities, and pydefect 0.10.1 for the correction", "known_error": "Twenty donors' levels were 0.13 eV from measured ones on average, but the eight deeper than 0.1 eV were 0.3 off and the worst 1.2."}, "notes": ["Charges from +1 to −1 were calculated, in a supercell of 48 atoms whose images lie 10.7 Å apart. There, at one mean-value k-point, away from Γ, VASP relaxed twelve defect structures with PBEsol, and then, with r²SCAN, the best at each charge that the defect held. A relaxation stops, often at its first step in the second functional, once it is predicted to gain under 4 meV more in the first or 8 meV in the second, and that gain is counted. One that runs out of steps may have up to 50 meV left. The size correction (after Kumagai and Oba) uses a static permittivity of 7.8 to 8.3 by axis.", "Only the nearest neighbours are listed, so longer bonds may be left out.", "The remaining notes are on the crystal's structure and ground state.", "r²SCAN puts Cu's and Ag's filled d levels too high, so such a compound's gap is typically 0.6 to 1.1 eV too narrow, and can close."], "caution": "Some of these results are doubtful; see the notes after them.", "structure": {"cell": {"a": 8.291, "b": 8.303, "c": 6.677, "beta": 127.36}, "sites": [["Ag", "4a", 0, 0.1414, 0], ["Al", "4a", 0.016, 0.3799, 0.5011], ["Se", "4a", 0.1545, 0.1399, 0.747], ["S", "4a", 0.1173, 0.4013, 0.2543]], "relaxed_in": "r²SCAN", "starting_structure": "a calculated one, made by putting other elements into a structure from the Materials Project or the Crystallography Open Database and relaxing it with the learned potential PET-OMat"}, "values": {"host_band_gap_eV": 2.68, "stable_charges": null, "transition_levels": [{"charges": "+1/-1", "above_valence_band_eV": null, "below_conduction_band_eV": null}]}, "ground_state": {"method": "r²SCAN", "program": "our DFT code", "energy_above_hull_meV_per_atom": 4, "magnetic_order": "none"}, "notes_on_the_results": {"notes": ["VASP then ran HSE06 on four of the defect's structures and on the perfect cell, with the atoms held. Those are the states that were stable in r²SCAN or might become so, and the hybrid hasn't tested any other charge. The valence-band top is the perfect cell's highest level, moved by r²SCAN's step from its k-point to the true top, and the gap of 2.7 eV is HSE06's by our DFT code.", "As the Fermi level rises through the gap, the defect's charge seems to go from +1 to −1. (+1/−1) isn't settled: at a charge of 0, the study in r²SCAN, with self-interaction taken out, traps its electron, and the hybrid binds it less than that study does, and by under 0.6 eV if at all, on a structure from that study. Whatever that state's energy, the charges +1 and −1 cross 2.51 eV above the valence-band top and 0.17 eV below the conduction-band bottom, so the donor level is at least that deep. The charge of −1 may not be stable at all, since the state at a charge of 0 may lie lower.", "Counting from the valence-band top, the study from r²SCAN's energies, in the same gap, has (+1/0) at 2.33 eV; (0/−1) unsettled at 2.53 eV. That study's energy at a charge of 0 isn't plain r²SCAN's, whose self-interaction tends to spread a carrier. The trapped electron's energy is taken from its orbital, as calculated in the same structure without that carrier. Not all of that study's levels are settled.", "At a charge of +1, it has 2 S at 2.16 Å and 2 Se at 2.30 Å, where Al had 2 S at 2.27 Å and 2 Se at 2.39 Å. At a charge of −1, it has 1 S at 2.29 Å, 2 Se at 2.43 Å and 1 Ag at 2.62 Å, where Al had 2 S at 2.27 Å and 2 Se at 2.39 Å (of which 1 S is now 3.71 Å away), and lies 1.6 Å off the site.", "With self-interaction taken out, the study in r²SCAN traps an electron 0.35 eV from the conduction-band bottom, at a charge of 0. Methods can differ by half an eV or more on such a carrier, even on one structure.", "These further numbers aren't settled. A state at a charge of 0 isn't counted, since a carrier is bound less than in r²SCAN with its self-interaction taken out. If it is counted, then by HSE06's own states, at +1, 0 and −1, (+1/0) lies 0.02 eV inside the conduction band.", "HSE06 often makes so wide a gap too narrow, by a few tenths of an eV or, in the widest, by over 2 eV, so levels may lie further from one edge or both than is given, and one just inside the true gap may be missed."]}, "run_times": {"this_property": ["Our DFT code, r²SCAN single point (8 atoms, 60 k-points): 10 s on 4 vCPUs (AMD EPYC).", "Our DFT code, HSE06 single point with band energies (8 atoms, 60 k-points, bands at 3 k-points): 54 s on 16 vCPUs (AMD EPYC).", "Our DFT code, r²SCAN single point with band energies (8 atoms, 5×5×5 k-mesh, bands at 4 k-points): 14 s on 4 vCPUs (AMD EPYC).", "Our DFT code, r²SCAN DFPT Γ-point phonons, permittivity and Born charges with their ground state (8 atoms, 80 k-points, further k-points of its own for the field's response): 42 s on 16 vCPUs (AMD EPYC).", "pydefect, finite-size charge corrections, 19 runs: 2 to 4 s each on 4 vCPUs (AMD EPYC), summing to 54 s.", "Its runs, timed or not, include those on the perfect crystal, and the semilocal search for the defect's structures."]}}